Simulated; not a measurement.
{"material": "amorphous SiO₂/largely crystalline HfO₂ with an oxide layer of 75% Lu and 25% Al", "family": "dipole layers between amorphous silica and largely crystalline hafnia", "design": {"dopant": "Al", "codopant": "Lu", "share": 75}, "added_cations_1e14_per_cm2": {"Al": 1.81, "Lu": 5.44}, "method": "Learned potentials made this structure. NEP89 quenched the two films, and PET-MAD relaxed them, and then, with every mass set to 25 u, melted the middle of the stack at 5000 K, held it at 3200 K for 4.5 ps, cooled it to 1400 K in 9 ps and then to 100 K, and relaxed it. r²SCAN at 500 eV (PAW, Γ point, dipole correction) then relaxed it for up to 12 steps, towards 0.12 eV/Å. Atoms tagged 0 stayed where the potentials put them, and those tagged 2 moved as one body. The undoped stacks' and crystalline oxides' values were calculated beforehand in the DFT code, with the same PAW files. A threshold shift is the vacuum step of a blank, which is the same stack with a layer of HfO₂, less this stack's.", "check_against_measurements": "This method missed its check: for six elements, differences between mean shifts were 0.32 V off, where 0.25 was allowed and predicting no change gives 0.44. That supports a large change's direction, and not its size. The other quantities are unchecked. Measured with Al alone, in other stacks: +40 mV for each 10¹⁴/cm² (Suarez-Segovia et al., IEEE Electron Device Letters), and +0.12 V for 0.56 nm of its oxide (Zheng et al., IEEE Transactions on Electron Devices, 2022). No measured shift was compared for Lu.", "limits": "There is no silicon channel, gate metal or fixed charge, and the layer was put at the interface by hand. The potentials have no explicit long-range electrostatics. PET-MAD's energies favour large dipoles more than r²SCAN's do, so it probably exaggerates differences between layers. The slab's free faces can set its gap. The melt's height is fixed by an assumed volume for each oxide, which the added thickness mostly repeats.", "note": "This is one small glass. Its step scatters from glass to glass by 0.6 to 1.2 V, depending on the layer, so only the mean of many is a prediction. A state's shares are as the DFT code divides it among the atoms, and another division would give other shares.", "zero_of_the_shifts": "The blank only adds HfO₂ to HfO₂, which should shift nothing, yet its vacuum step lies 0.26 ± 0.05 V from that of the stack with no layer, for an unknown cause. So the zero of these shifts is unsure by about that much, and those from the blank were mostly more negative than the measured ones. This layer's mean shift is negative from the blank and positive from the stack with no layer, so the calculation doesn't show which way it moves a threshold.", "threshold_shift_of_all_cells_V": {"mean": -0.116, "standard_error": 0.075, "cells": 128, "mean_from_the_stack_with_no_layer": 0.149}, "r2SCAN": {"vacuum_step_hafnia_less_silica_eV": -1.055, "slab_gap_eV": 4.311, "highest_filled_state_shares": {"O": 0.89, "Si": 0.03, "Hf": 0.01, "Lu": 0.08, "Al": 0.0}, "lowest_empty_state_shares": {"O": 0.49, "Si": 0.01, "Hf": 0.47, "Lu": 0.02, "Al": 0.01}, "threshold_shift_V": -0.868, "largest_force_left_eV_per_angstrom": 0.109, "dopants": {"Al": {"effective_coordination_number": 4.36, "oxygen_bond_angstrom": 1.798, "share_of_its_oxygens_on_Si": 0.22, "share_of_its_oxygens_on_Hf": 0.67}, "Lu": {"effective_coordination_number": 4.82, "oxygen_bond_angstrom": 2.186, "share_of_its_oxygens_on_Si": 0.65, "share_of_its_oxygens_on_Hf": 0.3}}, "Si_O_Si_bridges": 41, "oxygens_on_one_Si": 14, "O_O_bonds": 0}, "structure_from_the_learned_potentials": {"cell_angstrom": [10.5, 10.5, 29.0], "elements": "O O O O O Si O Si O O O O Si O Si O Si O Si O O O O Si O Si Si Si O Si O O O Si O Si Si O Si Si O O Si O O Si O Si O O O O O O O Si Si O O O O Si O O O O O O Si O O Si O O O O Hf O Hf Hf Hf Hf O O O O O O O Hf O O O O O O Hf O Hf Hf O O O O O O Hf O O O O Hf O Hf O O O Hf O Hf O O O O Hf O O O O O Hf Hf Hf O O Hf Hf O O Hf O Hf Hf Hf Lu O Lu Al O Lu Lu O O O O Lu O Al O Lu O O O O", "tags": "11101000101010011001111111101001000111111101001000110011101000000100001011211122222121222121112122121111212211212121222222112212221211111211211211111111111111111111", "positions_angstrom": [[5.832, 5.775, 16.405], [2.484, 7.955, 10.094], [7.336, 9.618, 9.217], [7.817, 4.798, 8.056], [9.292, 0.377, 12.168], [1.522, 1.25, 6.306], [5.402, 3.393, 7.8], [4.64, 0.647, 6.437], [6.941, 8.929, 11.481], [2.52, 8.545, 5.486], [4.409, 4.529, 9.858], [1.077, 5.396, 6.786], [4.207, 0.591, 9.368], [9.558, 6.74, 8.018], [8.636, 4.002, 6.9], [9.704, 0.877, 9.525], [2.958, 7.743, 11.648], [3.071, 0.876, 6.192], [10.462, 2.067, 8.659], [3.616, 9.037, 12.456], [7.902, 9.543, 14.001], [7.64, 6.96, 9.652], [0.488, 8.2, 17.691], [9.027, 4.875, 11.922], [1.795, 2.357, 12.167], [8.924, 0.323, 13.736], [6.538, 10.245, 10.49], [1.106, 8.886, 6.203], [7.764, 3.835, 12.407], [4.436, 5.568, 5.804], [0.708, 10.421, 5.743], [0.608, 3.001, 9.835], [4.964, 9.688, 5.803], [10.241, 6.297, 6.598], [1.336, 2.779, 5.7], [4.764, 1.808, 14.477], [3.677, 5.067, 11.263], [4.477, 3.065, 17.804], [7.621, 3.18, 13.936], [10.034, 10.36, 10.804], [1.915, 7.15, 12.692], [9.108, 5.025, 10.29], [2.011, 4.146, 6.332], [1.045, 10.145, 11.173], [1.316, 8.785, 7.83], [4.153, 4.334, 8.284], [2.106, 4.775, 11.025], [5.995, 3.208, 6.275], [0.04, 7.7, 5.82], [4.352, 5.691, 7.425], [8.848, 6.249, 12.71], [7.437, 0.149, 18.129], [7.597, 3.036, 6.17], [9.241, 5.176, 5.931], [2.807, 10.345, 9.172], [1.106, 3.505, 11.316], [7.932, 8.428, 10.186], [9.753, 3.099, 7.641], [9.447, 8.835, 10.508], [5.626, 4.54, 5.41], [3.855, 8.33, 7.725], [4.02, 8.399, 6.095], [4.667, 7.1, 5.359], [5.421, 1.825, 5.671], [1.115, 1.322, 7.851], [4.951, 10.003, 10.318], [2.792, 3.655, 7.686], [5.012, 0.698, 8.021], [2.661, 8.774, 8.747], [3.067, 4.83, 5.29], [3.967, 1.852, 10.314], [8.626, 5.834, 8.986], [6.049, 2.747, 13.947], [7.955, 4.214, 15.079], [2.248, 2.027, 23.708], [2.169, 3.129, 19.43], [3.923, 9.507, 19.532], [5.591, 8.282, 19.816], [7.498, 8.424, 23.281], [2.246, 5.838, 22.186], [0.497, 8.425, 23.284], [0.498, 3.174, 23.283], [7.498, 6.951, 21.893], [9.24, 0.353, 20.072], [0.497, 9.676, 21.699], [3.731, 2.797, 15.115], [0.498, 1.703, 21.894], [5.749, 7.279, 23.707], [0.498, 4.426, 21.701], [5.628, 6.822, 18.29], [9.245, 9.718, 23.654], [0.512, 8.092, 14.916], [2.216, 5.646, 20.051], [4.07, 8.12, 17.725], [9.246, 2.027, 23.707], [7.439, 2.659, 18.024], [3.998, 8.424, 23.284], [7.496, 1.702, 21.893], [5.737, 1.602, 18.436], [5.747, 5.838, 22.185], [0.146, 0.316, 17.825], [9.47, 3.055, 19.465], [5.903, 5.548, 19.895], [7.398, 7.81, 18.141], [2.247, 7.278, 23.71], [9.324, 8.355, 19.662], [5.746, 0.589, 22.183], [9.247, 7.277, 23.709], [5.694, 0.313, 20.068], [4.122, 6.617, 11.428], [3.995, 4.424, 21.702], [0.588, 9.54, 19.545], [7.497, 9.675, 21.697], [2.217, 6.761, 18.113], [3.995, 9.674, 21.7], [4.346, 4.244, 12.437], [2.245, 9.719, 23.658], [2.247, 0.589, 22.184], [0.498, 6.952, 21.894], [9.247, 0.589, 22.182], [5.747, 2.028, 23.708], [5.747, 4.47, 23.66], [2.562, 9.651, 15.817], [9.206, 5.609, 20.04], [7.497, 3.174, 23.284], [3.998, 1.702, 21.894], [0.496, 5.586, 18.07], [3.997, 6.951, 21.897], [7.495, 4.425, 21.7], [2.244, 4.469, 23.66], [7.537, 4.135, 19.576], [9.248, 5.838, 22.184], [7.403, 9.27, 19.614], [5.759, 2.979, 19.968], [3.893, 5.537, 18.233], [0.66, 9.643, 16.144], [3.942, 4.025, 19.591], [9.247, 4.467, 23.657], [2.237, 0.22, 20.049], [9.028, 1.39, 18.421], [5.748, 9.72, 23.657], [0.615, 4.301, 19.65], [9.272, 6.845, 18.241], [3.997, 3.174, 23.285], [9.122, 7.63, 14.208], [2.602, 6.196, 16.117], [4.059, 4.554, 16.232], [4.282, 9.612, 16.336], [8.366, 1.784, 14.139], [5.592, 9.546, 13.499], [2.634, 7.677, 14.582], [8.709, 6.765, 16.059], [10.372, 4.06, 12.236], [7.892, 5.248, 17.94], [2.222, 8.275, 19.531], [2.72, 0.612, 11.765], [5.207, 0.471, 15.32], [7.553, 5.434, 16.212], [10.148, 0.141, 14.784], [5.506, 2.731, 11.641], [4.394, 0.104, 17.847], [4.529, 1.091, 12.994], [4.747, 8.443, 15.022], [6.822, 1.182, 11.046]]}, "structure_after_r2SCAN": {"cell_angstrom": [10.5, 10.5, 29.0], "elements": "O O O O O Si O Si O O O O Si O Si O Si O Si O O O O Si O Si Si Si O Si O O O Si O Si Si O Si Si O O Si O O Si O Si O O O O O O O Si Si O O O O Si O O O O O O Si O O Si O O O O Hf O Hf Hf Hf Hf O O O O O O O Hf O O O O O O Hf O Hf Hf O O O O O O Hf O O O O Hf O Hf O O O Hf O Hf O O O O Hf O O O O O Hf Hf Hf O O Hf Hf O O Hf O Hf Hf Hf Lu O Lu Al O Lu Lu O O O O Lu O Al O Lu O O O O", "tags": "11101000101010011001111111101001000111111101001000110011101000000100001011211122222121222121112122121111212211212121222222112212221211111211211211111111111111111111", "positions_angstrom": [[5.94, 5.838, 16.202], [2.472, 7.914, 10.057], [7.355, 9.594, 9.131], [7.817, 4.798, 8.056], [9.274, 0.401, 12.062], [1.522, 1.25, 6.306], [5.402, 3.393, 7.8], [4.64, 0.647, 6.437], [6.982, 8.974, 11.411], [2.52, 8.545, 5.486], [4.416, 4.522, 9.857], [1.077, 5.396, 6.786], [4.2, 0.594, 9.363], [9.558, 6.74, 8.018], [8.636, 4.002, 6.9], [9.695, 0.854, 9.467], [2.951, 7.729, 11.6], [3.071, 0.876, 6.192], [10.462, 2.067, 8.659], [3.61, 9.019, 12.409], [7.952, 9.574, 13.913], [7.626, 6.944, 9.656], [0.606, 8.287, 17.516], [9.047, 4.885, 11.875], [1.785, 2.348, 12.18], [8.955, 0.353, 13.638], [6.566, 10.267, 10.387], [1.106, 8.886, 6.203], [7.772, 3.846, 12.31], [4.436, 5.568, 5.804], [0.708, 10.421, 5.743], [0.596, 2.975, 9.854], [4.964, 9.688, 5.803], [10.241, 6.297, 6.598], [1.336, 2.779, 5.7], [4.82, 1.829, 14.386], [3.667, 5.059, 11.259], [4.632, 3.156, 17.602], [7.652, 3.21, 13.848], [10.049, 10.35, 10.737], [1.891, 7.13, 12.619], [9.162, 5.02, 10.252], [2.011, 4.146, 6.332], [1.05, 10.143, 11.148], [1.316, 8.785, 7.83], [4.153, 4.334, 8.284], [2.106, 4.75, 11.005], [5.995, 3.208, 6.275], [0.04, 7.7, 5.82], [4.352, 5.691, 7.425], [8.829, 6.278, 12.612], [7.556, 0.218, 17.92], [7.597, 3.036, 6.17], [9.241, 5.176, 5.931], [2.807, 10.338, 9.19], [1.102, 3.494, 11.325], [7.953, 8.427, 10.13], [9.753, 3.099, 7.641], [9.472, 8.818, 10.446], [5.626, 4.54, 5.41], [3.855, 8.33, 7.725], [4.02, 8.399, 6.095], [4.667, 7.1, 5.359], [5.421, 1.825, 5.671], [1.115, 1.322, 7.851], [4.977, 10.006, 10.289], [2.792, 3.655, 7.686], [5.012, 0.698, 8.021], [2.661, 8.774, 8.747], [3.067, 4.83, 5.29], [3.968, 1.87, 10.284], [8.626, 5.834, 8.986], [6.069, 2.835, 13.901], [8.069, 4.242, 14.958], [2.361, 2.089, 23.503], [2.29, 3.216, 19.204], [4.03, 9.573, 19.35], [5.696, 8.339, 19.616], [7.611, 8.487, 23.076], [2.359, 5.9, 21.98], [0.61, 8.488, 23.078], [0.611, 3.236, 23.078], [7.611, 7.014, 21.688], [9.338, 0.43, 19.87], [0.61, 9.738, 21.494], [3.729, 2.758, 15.014], [0.611, 1.765, 21.688], [5.862, 7.342, 23.502], [0.611, 4.488, 21.495], [5.731, 6.894, 18.098], [9.358, 9.781, 23.449], [0.633, 8.163, 14.813], [2.321, 5.72, 19.847], [4.167, 8.202, 17.535], [9.36, 2.089, 23.502], [7.552, 2.73, 17.84], [4.111, 8.486, 23.079], [7.61, 1.764, 21.688], [5.863, 1.67, 18.251], [5.86, 5.9, 21.98], [0.274, 0.398, 17.65], [9.59, 3.125, 19.257], [6.009, 5.609, 19.691], [7.502, 7.885, 17.942], [2.36, 7.34, 23.504], [9.429, 8.429, 19.464], [5.859, 0.651, 21.977], [9.36, 7.34, 23.503], [5.824, 0.372, 19.873], [4.124, 6.607, 11.403], [4.108, 4.486, 21.497], [0.704, 9.61, 19.351], [7.61, 9.737, 21.492], [2.318, 6.818, 17.937], [4.108, 9.736, 21.495], [4.352, 4.236, 12.422], [2.358, 9.782, 23.452], [2.36, 0.651, 21.978], [0.611, 7.015, 21.689], [9.36, 0.652, 21.977], [5.86, 2.091, 23.503], [5.86, 4.532, 23.454], [2.676, 9.757, 15.65], [9.319, 5.681, 19.839], [7.61, 3.236, 23.078], [4.11, 1.764, 21.689], [0.599, 5.661, 17.873], [4.11, 7.013, 21.692], [7.608, 4.487, 21.495], [2.357, 4.531, 23.455], [7.654, 4.197, 19.376], [9.361, 5.901, 21.979], [7.507, 9.343, 19.409], [5.871, 3.034, 19.785], [4.008, 5.612, 18.033], [0.78, 9.742, 15.987], [4.068, 4.096, 19.387], [9.36, 4.53, 23.451], [2.347, 0.289, 19.849], [9.15, 1.454, 18.22], [5.861, 9.782, 23.451], [0.725, 4.364, 19.445], [9.385, 6.922, 18.056], [4.11, 3.236, 23.079], [9.267, 7.705, 14.041], [2.714, 6.244, 15.944], [4.156, 4.6, 16.023], [4.386, 9.656, 16.206], [8.354, 1.792, 14.038], [5.676, 9.573, 13.392], [2.716, 7.748, 14.454], [8.822, 6.83, 15.872], [10.378, 4.069, 12.246], [7.993, 5.33, 17.753], [2.336, 8.342, 19.345], [2.735, 0.62, 11.752], [5.329, 0.504, 15.201], [7.657, 5.512, 16.032], [10.222, 0.196, 14.626], [5.562, 2.784, 11.541], [4.502, 0.182, 17.684], [4.618, 1.12, 12.894], [4.842, 8.48, 14.899], [6.848, 1.225, 10.884]]}, "run_times": ["melt and quench of 2 cells with the learned potential PET-MAD, 64 runs (164 atoms): 2,341 to 5,345 s each on 4 vCPUs (AMD EPYC, Intel Xeon).", "r²SCAN relaxation, 128 runs (164 atoms): 129 to 1,800 s each on 16 vCPUs (AMD EPYC, Intel Xeon).", "HSE06 single point, 4 runs (164 atoms): 453 to 1,175 s each on 16 vCPUs (AMD EPYC, Intel Xeon)."]}